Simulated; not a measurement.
{"formula": "CuAlTe2", "space_group": "I-42d", "property": "relaxed structure and ground state", "method": {"name": "vdW-DF2", "program": "VASP 6.6.1", "in_general": "The crystal is relaxed with density functional theory in VASP, a plane-wave PAW code, using vdW-DF2, a nonlocal van der Waals functional, with spin. DFT starts from a learned potential's guess (PET-MAD or PET-OMat) where that lies near the starting structure, and from the starting structure too where the guess goes far. A few collinear magnetic orders are tried wherever a moment survives, and the relaxation keeps the starting symmetry unless such an order lowers it. All this is at 0 K, for perfectly ordered crystals, without zero-point energy, spin–orbit coupling or a Hubbard U. VASP gives the energies, forces and stresses, and our own optimiser moves the atoms and the cell, with the stress corrected for the finite cutoff.", "caveats": ["Spin–orbit coupling, which is left out, may narrow or close this gap. In our tests on 257 tellurides, pooled over methods from PBE and r²SCAN to hybrids and G₀W₀, it took 0.2 eV off the gap in the median, and up to 0.6."]}, "structure": {"cell": {"a": 6.282, "c": 12.388}, "sites": [["Cu", "4a", 0, 0, 0], ["Al", "4b", 0, 0, 0.5], ["Te", "8d", 0.2477, 0.25, 0.125]], "relaxed_in": "vdW-DF2", "starting_structure": "a calculated one from the Materials Project", "before_relaxation": {"space_group": "I-42d", "cell": {"a": 6.035, "c": 12.012}, "sites": [["Cu", "4a", 0, 0, 0], ["Al", "4b", 0, 0, 0.5], ["Te", "8d", 0.2416, 0.25, 0.125]]}}, "values": {"volume_Å3_per_atom": 30.56, "density_g_per_cm3": 4.7, "formation_energy_eV_per_atom": -0.45, "band_gap_eV": 0.57, "least_direct_gap_eV": 0.57, "magnetic_order": "none"}, "measured": ["Measured at an unlisted temperature: a = 5.976 Å and c = 11.804 Å (Hahn et al., Zeitschrift für anorganische und allgemeine Chemie 271, 153, 1953; COD 1542203). The relaxed volume is 16.0% larger. Only the cell is compared, since that entry's coordinates are uncertain."], "notes_on_the_results": {"notes": ["Relaxed CuAlTe₂: space group I-42d, 8 atoms in the primitive cell, 30.56 Å³ per atom, 4.70 g/cm³", "Neighbours: Cu has 4 Te at 2.70 Å [CuTe₄ tetrahedron]. Al has 4 Te at 2.72 Å [AlTe₄ tetrahedron]. Te has 2 Cu at 2.70 Å and 2 Al at 2.72 Å.", "Formation energy: −0.450 eV per atom, from fcc Cu (space group Fm-3m), fcc Al (space group Fm-3m) and trigonal Te (space group P3_121).", "Magnetism: no moments survive from a start with parallel spins.", "Band gap (vdW-DF2): 0.57 eV, direct, at Γ. Spin–orbit coupling, which is left out, may narrow or close this gap. In our tests on 257 tellurides, pooled over methods from PBE and r²SCAN to hybrids and G₀W₀, it took 0.2 eV off the gap in the median, and up to 0.6."]}, "run_times": {"this_calculation": ["VASP, vdW-DF2 single point, 3 runs (8 atoms): from 28 s (3×3×3 k-mesh, spin-polarised, light settings) to 47 s (128 k-points) on 16 vCPUs, summing to 1.9 min.", "The learned potential PET-OMat, finite-difference Hessian to precondition DFT's relaxation (8 atoms): 10 s on 4 vCPUs (Intel Xeon).", "VASP, vdW-DF2 relaxation (8 atoms, 36 k-points, 3 steps): 81 s on 16 vCPUs (Intel Xeon).", "VASP, vdW-DF2 single point with band energies (8 atoms, 75 k-points, bands at 64 k-points): 72 s on 16 vCPUs (AMD EPYC).", "Together these used 72 vCPU-minutes."]}}